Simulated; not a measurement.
{"material": "WSeS on Mo₀.₂₅W₀.₇₅Se₂", "family": "stacked monolayers of transition-metal dichalcogenides", "design": {"first": "Mo0.25W0.75Se2", "second": "WSeS"}, "what": "The band offsets of one monolayer on another. The barrier for an electron is the second sheet's conduction edge less the first's, and for a hole the first's valence edge less the second's. Where a sheet's two faces are of different elements, the one named last faces the other sheet. A polar sheet's free structure may be given either way up. No sheet's stability was tested. Structures are Cartesian, in Å.", "method": "Each free sheet is relaxed in r²SCAN+rVV10 within its structure type, after a rough relaxation in PBEsol. Its band edges against the vacuum are HSE06's, with r²SCAN's shift by spin–orbit coupling. A slightly strained common cell, relaxed in r²SCAN+rVV10, adds the dipole that joining makes. It stands for a twisted or incommensurate stack, on which the spacing and binding depend. The sheets' mixing of states and screening of each other are left out, as are excitons, and an alloy is one ordered cell. All is in VASP, without spin polarisation.", "check_against_measurements": {"summary": "Five measured barriers for electrons, all between dichalcogenides of Mo, W or Pt, were missed by 0.07 eV on average, and the difference between two that share a sheet by 0.13 eV, against 0.29 for predicting no change. Three are differences of excitons' energies that neglect their binding, so are probably too small (Baranowski 2017, Catanzaro 2023, Zhao 2024), one is converted from a valence offset (Li 2021, with Goryca 2019's gaps), and the only one from tunnelling spectra was missed by 0.26 eV (Zhang 2025). No polar sheet, no sheet of Zr, Hf or Pd, and no gap or binding energy was checked.", "properties": {"barrier for electrons": {"bar": "missed, with only five measured junctions and four independent changes, where it asks for six of each (their error in a change was 0.13 eV, against 0.29 for predicting none)", "least_change_taken_as_resolved": "0.3 eV"}}, "failed": {"barrier for holes": "an error in a change of 1.12 eV, against a bar of 0.35 and 1.07 for predicting no change, mostly through three doubtful measurements among nine"}}, "first": {"name": "Mo0.25W0.75Se2", "formula": "MoW3Se8", "structure_type": "trigonal prisms, with the metals ordered in a 2×2 cell", "edges_against_the_facing_vacuum_eV": {"r2SCAN": {"valence": -5.37, "conduction": -3.743}, "HSE06": {"valence": -5.562, "conduction": -3.591}, "HSE06_with_spin_orbit_shift": {"valence": -5.36, "conduction": -3.618}}, "edges_in_this_cell's_zone": ["K", "K"], "gap_eV": 1.741, "least_direct_gap_eV": 1.741, "vacuum_rise_from_far_to_facing_side_eV": -0.0, "before_relaxing": {"symbols": ["Se", "Mo", "Se", "Se", "W", "Se", "Se", "W", "Se", "Se", "W", "Se"], "cell": [[6.7072, 0.0, 0.0], [-3.3536, 5.808606, 0.0], [0.0, 0.0, 17.349461]], "positions": [[-0.0, 1.936202, 7.0], [0.0, 0.0, 8.674731], [-0.0, 1.936202, 10.349461], [-1.6768, 4.840505, 7.0], [-1.6768, 2.904303, 8.674731], [-1.6768, 4.840505, 10.349461], [3.3536, 1.936202, 7.0], [3.3536, 0.0, 8.674731], [3.3536, 1.936202, 10.349461], [1.6768, 4.840505, 7.0], [1.6768, 2.904303, 8.674731], [1.6768, 4.840505, 10.349461]]}, "relaxed": {"symbols": ["Se", "Mo", "Se", "Se", "W", "Se", "Se", "W", "Se", "Se", "W", "Se"], "cell": [[6.612208, 0.0, 0.0], [-3.306104, 5.72634, 0.0], [0.0, 0.0, 17.330514]], "positions": [[-0.0, 1.909514, 7.0], [-0.0, 0.0, 8.665257], [-0.0, 1.909514, 10.330514], [-1.652416, 4.771583, 7.0], [-1.647469, 2.866394, 8.665257], [-1.652416, 4.771583, 10.330514], [3.306104, 1.90878, 7.003111], [-0.0, 5.719893, 8.665257], [3.306104, 1.90878, 10.327403], [1.652416, 4.771583, 7.0], [1.647469, 2.866394, 8.665257], [1.652416, 4.771583, 10.330514]]}}, "second": {"name": "WSeS", "formula": "WSeS", "structure_type": "trigonal prisms, like MoS₂", "edges_against_the_facing_vacuum_eV": {"r2SCAN": {"valence": -5.966, "conduction": -4.127}, "HSE06": {"valence": -6.168, "conduction": -3.981}, "HSE06_with_spin_orbit_shift": {"valence": -5.938, "conduction": -4.034}}, "edges_in_this_cell's_zone": ["K", "K"], "gap_eV": 1.904, "least_direct_gap_eV": 1.904, "vacuum_rise_from_far_to_facing_side_eV": 0.709, "before_relaxing": {"symbols": ["S", "W", "Se"], "cell": [[3.1702, 0.0, 0.0], [-1.5851, 2.745474, 0.0], [0.0, 0.0, 17.387262]], "positions": [[0.0, 1.830316, 7.0], [0.0, 0.0, 8.583144], [0.0, 1.830316, 10.387262]]}, "relaxed": {"symbols": ["S", "W", "Se"], "cell": [[3.237731, 0.0, 0.0], [-1.618866, 2.803957, 0.0], [0.0, 0.0, 17.230382]], "positions": [[-0.0, 1.869305, 7.0], [-0.0, 0.0, 8.529773], [-0.0, 1.869305, 10.230382]]}}, "alignment": "type II, with electrons in WSeS and holes in Mo₀.₂₅W₀.₇₅Se₂, 1.36 eV apart", "barriers_from_first_into_second_eV": {"electron": -0.384, "hole": 0.546}, "stack": {"principal_strains": [[0.0097, 0.0097], [-0.0094, -0.0094]], "spacing_A": 3.463, "rigid_binding_meV_per_A2": 17.56, "rise_of_second_sheet_by_the_dipole_eV": 0.032, "before_relaxing": {"symbols": ["Se", "Mo", "Se", "Se", "W", "Se", "Se", "W", "Se", "Se", "W", "Se", "Se", "Mo", "Se", "Se", "W", "Se", "Se", "W", "Se", "Se", "W", "Se", "Se", "Mo", "Se", "Se", "W", "Se", "Se", "W", "Se", "Se", "W", "Se", "S", "W", "Se", "S", "W", "Se", "S", "W", "Se", "S", "W", "Se", "S", "W", "Se", "S", "W", "Se", "S", "W", "Se", "S", "W", "Se", "S", "W", "Se", "S", "W", "Se", "S", "W", "Se", "S", "W", "Se", "S", "W", "Se"], "cell": [[11.56377, 0.0, 0.0], [5.781885, 10.01452, 0.0], [0.0, 0.0, 23.899896]], "positions": [[1.928036, 0.0, 7.0], [0.0, 0.0, 8.665257], [1.928036, 0.0, 10.330514], [4.817867, 1.668444, 7.0], [2.894198, 1.663449, 8.665257], [4.817867, 1.668444, 10.330514], [7.70918, 6.676347, 7.003111], [5.775376, 0.0, 8.665257], [7.70918, 6.676347, 10.327403], [10.599752, 8.346075, 7.0], [8.676083, 8.35107, 8.665257], [10.599752, 8.346075, 10.330514], [7.709921, 3.338173, 7.0], [5.781885, 3.338173, 8.665257], [7.709921, 3.338173, 10.330514], [10.599752, 5.006618, 7.0], [8.676083, 5.001623, 8.665257], [10.599752, 5.006618, 10.330514], [7.70918, 0.0, 7.003111], [11.557261, 3.338173, 8.665257], [7.70918, 0.0, 10.327403], [10.599752, 1.669729, 7.0], [8.676083, 1.674724, 8.665257], [10.599752, 1.669729, 10.330514], [13.491806, 6.676347, 7.0], [11.56377, 6.676347, 8.665257], [13.491806, 6.676347, 10.330514], [4.817867, 8.344791, 7.0], [14.457968, 8.339796, 8.665257], [4.817867, 8.344791, 10.330514], [1.927295, 3.338173, 7.003111], [5.775375, 6.676347, 8.665257], [1.927295, 3.338173, 10.327403], [4.817867, 5.007902, 7.0], [2.894198, 5.012897, 8.665257], [4.817867, 5.007902, 10.330514], [13.208051, 8.130259, 13.669514], [14.542332, 9.414172, 15.199287], [13.208051, 8.130259, 16.899896], [12.31853, 5.048869, 13.669514], [13.652812, 6.332781, 15.199287], [12.31853, 5.048869, 16.899896], [11.429009, 1.967478, 13.669514], [12.763291, 3.251391, 15.199287], [11.429009, 1.967478, 16.899896], [10.094728, 7.359912, 13.669514], [11.429009, 8.643824, 15.199287], [10.094728, 7.359912, 16.899896], [9.205207, 4.278521, 13.669514], [10.539489, 5.562434, 15.199287], [9.205207, 4.278521, 16.899896], [8.315687, 1.19713, 13.669514], [9.649968, 2.481043, 15.199287], [8.315687, 1.19713, 16.899896], [6.981405, 6.589564, 13.669514], [8.315687, 7.873477, 15.199287], [6.981405, 6.589564, 16.899896], [6.091885, 3.508173, 13.669514], [7.426166, 4.792086, 15.199287], [6.091885, 3.508173, 16.899896], [5.202364, 0.426783, 13.669514], [6.536645, 1.710695, 15.199287], [5.202364, 0.426783, 16.899896], [3.868082, 5.819216, 13.669514], [5.202364, 7.103129, 15.199287], [3.868082, 5.819216, 16.899896], [2.978562, 2.737826, 13.669514], [4.312843, 4.021738, 15.199287], [2.978562, 2.737826, 16.899896], [7.870926, 9.670955, 13.669514], [3.423323, 0.940348, 15.199287], [7.870926, 9.670955, 16.899896], [16.321373, 8.900607, 13.669514], [0.31, 0.17, 15.199287], [16.321373, 8.900607, 16.899896]]}, "relaxed": {"symbols": ["Se", "Mo", "Se", "Se", "W", "Se", "Se", "W", "Se", "Se", "W", "Se", "Se", "Mo", "Se", "Se", "W", "Se", "Se", "W", "Se", "Se", "W", "Se", "Se", "Mo", "Se", "Se", "W", "Se", "Se", "W", "Se", "Se", "W", "Se", "S", "W", "Se", "S", "W", "Se", "S", "W", "Se", "S", "W", "Se", "S", "W", "Se", "S", "W", "Se", "S", "W", "Se", "S", "W", "Se", "S", "W", "Se", "S", "W", "Se", "S", "W", "Se", "S", "W", "Se", "S", "W", "Se"], "cell": [[11.56377, 0.0, 0.0], [5.781885, 10.01452, 0.0], [0.0, 0.0, 24.027115]], "positions": [[1.928974, 0.0002, 7.0], [-0.001141, -0.000136, 8.653277], [1.927338, 0.003022, 10.304042], [4.817332, 1.667785, 7.000807], [2.894202, 1.665405, 8.655522], [4.81737, 1.671, 10.312782], [7.709596, 6.676317, 7.003821], [5.775538, 0.00102, 8.656225], [7.713934, 6.676641, 10.303997], [10.599541, 8.346865, 7.000846], [8.677318, 8.351686, 8.654905], [10.601599, 8.350666, 10.311317], [7.711025, 3.338163, 7.000942], [5.782543, 3.338164, 8.655038], [7.710744, 3.337308, 10.31412], [10.599546, 5.005874, 7.001187], [8.677092, 5.00087, 8.656152], [10.599325, 5.006992, 10.314113], [7.70908, -0.000325, 7.00445], [11.556513, 3.338536, 8.656745], [7.707767, -0.001507, 10.309638], [10.599134, 1.670589, 7.000546], [8.674638, 1.674095, 8.655872], [10.594396, 1.66876, 10.308968], [13.492696, 6.676112, 7.001234], [11.564247, 6.676432, 8.656539], [13.493263, 6.674484, 10.314169], [4.817284, 8.343634, 7.000192], [14.456924, 8.338881, 8.656195], [4.81811, 8.339766, 10.305726], [1.927071, 3.338482, 7.004554], [5.776535, 6.674775, 8.65508], [1.924218, 3.339311, 10.309092], [4.817328, 5.00867, 7.000836], [2.894326, 5.012621, 8.657218], [4.820403, 5.005777, 10.312366], [13.207012, 8.131073, 13.770342], [14.54097, 9.415266, 15.31391], [13.20737, 8.130907, 17.025511], [12.320306, 5.04982, 13.769297], [13.652508, 6.333728, 15.31306], [12.319359, 5.048427, 17.025483], [11.432496, 1.970017, 13.774444], [12.76489, 3.252297, 15.312727], [11.428875, 1.968339, 17.025828], [10.092186, 7.355806, 13.772893], [11.428296, 8.64262, 15.31274], [10.094237, 7.359311, 17.025481], [9.205552, 4.279181, 13.769753], [10.54034, 5.561276, 15.313081], [9.205651, 4.27863, 17.024898], [8.318222, 1.199067, 13.769667], [9.650313, 2.481801, 15.312465], [8.316013, 1.197268, 17.024955], [6.976475, 6.589189, 13.777237], [8.315031, 7.871327, 15.315504], [6.981306, 6.589405, 17.025914], [6.090358, 3.50812, 13.768769], [7.425612, 4.791681, 15.312793], [6.092028, 3.50778, 17.024853], [5.203641, 0.42243, 13.769532], [6.537183, 1.710264, 15.311074], [5.202538, 0.426679, 17.024631], [3.865287, 5.821597, 13.771052], [5.200556, 7.103892, 15.31531], [3.868406, 5.819386, 17.024938], [2.980891, 2.736998, 13.770698], [4.313279, 4.022087, 15.311845], [2.978988, 2.738098, 17.024443], [7.871348, 9.667214, 13.780558], [3.424681, 0.939895, 15.313045], [7.871338, 9.67114, 17.027115], [16.320382, 8.904519, 13.779632], [0.309836, 0.171289, 15.316486], [16.320806, 8.90074, 17.026884]]}}, "run_times": ["r²SCAN+rVV10 relaxation of a free sheet in VASP, on 5×5 k-points (12 atoms): 1,247 s on 16 vCPUs (Intel Xeon).", "r²SCAN and HSE06 bands of a free sheet in VASP, on 6×6 k-points (12 atoms): 261 s on 60 vCPUs (Intel Xeon).", "r²SCAN bands of a free sheet with spin–orbit coupling in VASP, on 6×6 k-points (12 atoms): 199 s on 60 vCPUs (Intel Xeon).", "r²SCAN+rVV10 relaxation of a free sheet in VASP, on 10×10 k-points (3 atoms): 328 s on 16 vCPUs (Intel Xeon).", "r²SCAN and HSE06 bands of a free sheet in VASP, on 18×18 k-points (3 atoms): 591 s on 16 vCPUs (AMD EPYC).", "r²SCAN bands of a free sheet with spin–orbit coupling in VASP, on 36×36 k-points (3 atoms): 524 s on 16 vCPUs (AMD EPYC).", "r²SCAN+rVV10 search for the stack's spacing in VASP, on 2×2 k-points (75 atoms): 4,533 s on 60 vCPUs (Intel Xeon).", "r²SCAN+rVV10 relaxation of the stack in VASP, on 2×2 k-points (75 atoms): 3,168 s on 60 vCPUs (Intel Xeon).", "r²SCAN+rVV10 energy and dipole of the stack in VASP, on 2×2 k-points (75 atoms): 523 s on 60 vCPUs (Intel Xeon).", "r²SCAN+rVV10 energy and dipole of the stack's lower sheet in VASP, on 2×2 k-points (36 atoms): 539 s on 60 vCPUs (AMD EPYC).", "r²SCAN+rVV10 energy and dipole of the stack's upper sheet in VASP, on 2×2 k-points (39 atoms): 539 s on 60 vCPUs (AMD EPYC)."]}